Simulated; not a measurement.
{"title": "The resistivity that dilute V adds to Mo", "method": "Plane-wave PAW DFT in our DFT code, at 570 eV with a Fermi–Dirac smearing of 0.1 eV. In a small cell of 64 sites, r²SCAN relaxed each defect from one or more shaken starts with no symmetry, and the lowest end was searched for lower electronic and magnetic states in each functional but LAK, which is run without spin, and only where r²SCAN finds no moment. A moment that gains under 0.01 eV is dropped. That form, and up to two within 0.2 eV of it, were then relaxed with their symmetry held in a large cell of 216 sites at the crystal's own lattice, which chose between them. The resistivity is that of a lone defect in the infinite metal, to all orders in the large cell's self-consistent potential (on 4×4×4 k-points), and is averaged over its equivalent sites and orientations. One at.% is one defect for each 100 of the crystal's atoms. PBEsol, RPBE and LAK take the same structure, scaled to their own volume of the crystal. It's the cold, dilute limit, with no phonons, clusters or Kondo effect, and with no spin–orbit coupling unless that is named.", "our tests": "In our r²SCAN tests on about ten symmetric defects in six good metals, a denser mesh or a smearing of 0.04 eV changed the resistivity by at most 2%, and a cell of half the size by at most 4% (or 5% for one very weak scatterer). On 28 impurities' places, about twice as many fresh starts of the same kinds found nothing lower by more than about 0.01 eV, but other kinds of start often did. The functionals' spread is no bound on the error. Where H, B, C, N, O, F, P, S, Cl or Ar stands for a host atom, it was also searched from farther off that site. That found a lower form or pair at about one site in five, as their records say. Other guests had that search only in a few roomy hosts. About 600 of the searched sites also had a wider search in VASP, which led to a still lower form or pair at about 4% of them, so some of the rest probably have one too.", "lab check": "This method passed its lab check on elemental metals. The main method differed from the measured residual resistivities of 67 solutes and vacancies, in 12 elemental metals, by 30% on average, where our limit for passing is 35%. The 6 vacancies were off by a factor of 1.6 on average (5 too high), and the 12 solutes in cobalt by a factor of 1.6 on average (11 too low). The worst was a magnetic solute, too low by a factor of 4.9 in r²SCAN, but within a quarter in three other functionals. The main method differed from 6 less certain values, among them Ru's only two, by a factor of 2.3 on average. We found no measurement for Rh, Ir or a compound.", "host": {"formula": "Mo", "structure": "bcc", "space group": "Im-3m (229)", "a, b and c in r²SCAN, Å": [3.151, 3.151, 3.151]}, "defects": [{"defect": "V on the Mo site", "the added resistivity in the dilute limit, in µΩ·cm per at.%, as a mean over directions": {"r²SCAN": 0.236, "PBEsol": 0.211, "RPBE": 0.222, "LAK": 0.284}, "the methods' range, as % of their mean": 31, "that resistivity from the small cell, in r²SCAN": {"relaxed": 0.24, "with the host's atoms left on their sites": 0.224}, "the relaxed defect, in r²SCAN": {"nearest atoms' distances from it, Å (and those of their sites in the perfect crystal)": ["8 Mo at 2.71 (2.73)", "6 Mo at 3.14 (3.15)"], "largest move of a host atom, Å": 0.02, "swelling of the crystal at a fixed number of sites, Å³, from the stress": -2.5, "Bader charge, e": 0.75}, "search": {"starts": 1}}], "series": ["The resistivity of V in place of an atom in conductors for wiring", "The resistivity of foreign atoms on the Mo site of Mo"], "structures, in r²SCAN": {"crystal": {"primitive vectors, Å": [[-1.5755, 1.5755, 1.5755], [1.5755, -1.5755, 1.5755], [1.5755, 1.5755, -1.5755]], "atoms, Å": ["Mo 0 0 0"], "supercell, in primitive vectors": [[6, 0, 0], [0, 6, 0], [0, 0, 6]]}, "V on the Mo site": {"place in the crystal, Å": [0.0, 0.0, 0.0], "nearest atoms, from there": ["V 0 0 0", "Mo 1.566 1.566 -1.566", "Mo -1.566 -1.566 1.566", "Mo 1.566 -1.566 1.566", "Mo -1.566 1.566 -1.566", "Mo -1.566 1.566 1.566", "Mo 1.566 1.566 1.566", "Mo 1.566 -1.566 -1.566", "Mo -1.566 -1.566 -1.566", "Mo 3.135 0 0", "Mo -3.135 0 0", "Mo 0 3.135 0", "Mo 0 0 3.135", "Mo 0 -3.135 0", "Mo 0 0 -3.135", "Mo 0 -3.149 3.149", "Mo 0 3.149 -3.149", "Mo -3.149 0 3.149", "Mo 3.149 3.149 0", "Mo 3.149 0 3.149", "Mo -3.149 3.149 0", "Mo 0 3.149 3.149", "Mo 0 -3.149 -3.149", "Mo 3.149 0 -3.149", "Mo 3.149 -3.149 0", "Mo -3.149 0 -3.149", "Mo -3.149 -3.149 0"]}}, "run_times": ["r²SCAN relaxation of the perfect crystal in our DFT code (1 atoms): 5 s on 8 vCPUs (AMD EPYC).", "r²SCAN relaxations from several starts, without symmetry, in our DFT code (64 atoms): 715 s on 16 vCPUs (AMD EPYC).", "r²SCAN search for lower electronic states in our DFT code (64 atoms): 364 s on 16 vCPUs (AMD EPYC).", "PBEsol stresses of the perfect crystal, for its volume, in our DFT code (1 atoms): 10 s on 8 vCPUs (AMD EPYC).", "PBEsol search for lower electronic states in our DFT code (64 atoms): 182 s on 16 vCPUs (AMD EPYC).", "RPBE stresses of the perfect crystal, for its volume, in our DFT code (1 atoms): 6 s on 8 vCPUs (AMD EPYC).", "RPBE search for lower electronic states in our DFT code (64 atoms): 189 s on 16 vCPUs (AMD EPYC).", "r²SCAN relaxation in our DFT code (216 atoms): 131 s on 16 vCPUs (AMD EPYC).", "r²SCAN residual resistivity in our DFT code, 3 runs (64 to 216 atoms): 53 to 346 s each on 16 vCPUs (AMD EPYC).", "PBEsol residual resistivity in our DFT code (216 atoms): 269 s on 16 vCPUs (AMD EPYC).", "RPBE residual resistivity in our DFT code (216 atoms): 292 s on 16 vCPUs (AMD EPYC).", "LAK stresses of the perfect crystal, for its volume, in our DFT code (1 atoms): 7 s on 8 vCPUs (AMD EPYC).", "LAK residual resistivity in our DFT code (216 atoms): 478 s on 16 vCPUs (AMD EPYC).", "r²SCAN single point on the perfect supercell in our DFT code, 2 runs (64 to 216 atoms): 11 to 58 s each on 16 vCPUs (AMD EPYC).", "PBEsol single point on the perfect supercell in our DFT code (216 atoms): 51 s on 16 vCPUs (AMD EPYC).", "RPBE single point on the perfect supercell in our DFT code (216 atoms): 58 s on 16 vCPUs (AMD EPYC).", "r²SCAN stresses of the perfect crystal, for its volume, in our DFT code (1 atoms): 6 s on 8 vCPUs (AMD EPYC)."]}